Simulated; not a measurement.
{"formula": "IrP3O9", "space_group": "P-1", "property": "point defect", "of": {"defect": "N on O's site", "site": ["O", "2i", 0.485, 0.1721, 0.2305]}, "method": {"name": "r²SCAN supercell at one k-point, searched from several starting structures in PBEsol, relaxed in VASP, given its energies by single points in our DFT code, corrected for its size, and set against HSE06's band edges", "program": "VASP 6.6.1 for the supercells' structures, with our DFT code for their energies, our DFT code for the band edges and the permittivity, and pydefect 0.10.1 for the correction", "known_error": "Twenty-four acceptors' levels were 0.26 eV from measured ones on average, and mostly too deep, and localised holes were up to 0.8 eV too deep; formation energies were 0.5 eV off for Schottky and Frenkel pairs, nearly all in halides, and a like calculation of neutral oxygen vacancies was 0.8 eV off. All those tests but the oxygen vacancies' had VASP's energies for the supercells, and not our DFT code's. The cells weren't relaxed again in our DFT code, which would usually change the energies only slightly. A capture's relaxation and emission peak are more sensitive to that."}, "notes": ["Charges from +1 to −1 were calculated, in a supercell of 104 atoms whose images lie 11.7 Å apart. There, at one mean-value k-point, away from Γ, VASP relaxed ten defect structures with PBEsol, and then, with r²SCAN, the best at each charge that the defect held. A relaxation stops, often at its first step in the second functional, once it is predicted to gain under 4 meV more in the first or 8 meV in the second, and that gain is counted. One that runs out of steps may have up to 50 meV left. The size correction (after Kumagai and Oba) uses a static permittivity of 4.5 to 4.6 by axis. Of three sites it is on the one that is lowest at a charge of −1, by 0.92 and 1.15 eV in PBEsol. Its other charges were started only there, and on another site its levels may differ. Of the nine sites that O has, only three were calculated.", "Only the nearest neighbours are listed, so longer bonds may be left out. In such a compound of Ir, HSE06's gap may be too wide as well as too narrow, and the levels' depths err with it. The edges' error also passes into the formation energies of charged states, and of those with a shallow or localised carrier.", "The remaining notes are on the crystal's structure and ground state.", "In our tests on compounds of Rh, Ir, Pd, Pt or Au with oxygen or a halogen, the gap in r²SCAN was typically 30 to 50% narrower than HSE06's, which may itself be too wide.", "With spin–orbit coupling a gap in r²SCAN is usually too narrow, so it needn't be nearer the real one than the gap without."], "caution": "Some of these results are doubtful; see the notes after them.", "values": {"host_band_gap_eV": 4.24, "stable_charges": [0, -1], "further_charges_may_be_stable": true, "transition_levels": [{"charges": "0/-1", "above_valence_band_eV": 1.65, "below_conduction_band_eV": 2.59, "kind": "hole localised at the defect"}], "formation_energy_with_fermi_level_at_valence_band_top_eV": {"0": 2.27, "-1": 3.92}, "formation_energy_with_fermi_level_in_mid_gap_eV": 1.8, "growth_for_these_energies": {"favours_the_defect": "most", "chemical_potentials_from_elements_at_0_K_eV": {"N": -1.03, "O": -2.0}, "in_equilibrium_with": ["elemental Ir", "N₂ gas at 1000 K and 1 bar", "solid P₂O₅ from the Materials Project"]}, "unpaired_electrons": {"0": 1, "-1": 0}, "capture_of_a_carrier": {"charge_before": 0, "captures": "electron", "zero_phonon_line_eV": 2.59, "relaxation_energy_eV": 0.65, "mean_phonon_energy_meV": 115, "huang_rhys_factor": 5.7, "classical_barrier_to_nonradiative_capture_eV": 1.44, "emission_peak_if_radiative_eV": 1.94, "emission_width_at_300_K_eV": 0.65}}, "structure": {"cell": {"a": 5.012, "b": 7.053, "c": 10.382, "alpha": 98.48, "beta": 92.13, "gamma": 92.15}, "sites": [["Ir", "1a", 0, 0, 0], ["Ir", "1g", 0, 0.5, 0.5], ["P", "2i", 0.2363, 0.3076, 0.2303], ["P", "2i", 0.4767, 0.0478, 0.8202], ["P", "2i", 0.4997, 0.3349, 0.6411], ["O", "2i", 0.0858, 0.2925, 0.3505], ["O", "2i", 0.0904, 0.2688, 0.1003], ["O", "2i", 0.1873, 0.0789, 0.8429], ["O", "2i", 0.2042, 0.3538, 0.6254], ["O", "2i", 0.3297, 0.8779, 0.0689], ["O", "2i", 0.3385, 0.6613, 0.4769], ["O", "2i", 0.3807, 0.5133, 0.2387], ["O", "2i", 0.452, 0.8608, 0.3062], ["O", "2i", 0.485, 0.1721, 0.2305]], "relaxed_in": "r²SCAN", "starting_structure": "a calculated one from the Materials Project"}, "ground_state": {"method": "r²SCAN", "program": "our DFT code", "energy_above_hull_meV_per_atom": 0, "magnetic_order": "none"}, "notes_on_the_results": {"notes": ["Aligned by the mean electrostatic potential, HSE06's valence-band top lies 0.95 eV below r²SCAN's, and its conduction-band bottom 0.57 eV above r²SCAN's, whose gap is 2.71 eV with the supercell's settings. These values leave out spin–orbit coupling, which narrows the ground state's gap by 0.15 eV. Unless it is said below, a deep level stays put while those edges move, so its depth changes by that edge's shift.", "The formation energies and levels are from single points in our DFT code with r²SCAN, at the same k-point, on the structures that VASP relaxed: the perfect cell's and the defect's at charges of +1, 0 and −1, and also as the trapped hole distorts it. The elements' energies are our DFT code's too, as the chemical potentials are. The structures, the spins, the orbitals that decide which states count and the relaxation that follows a capture are VASP's. So are r²SCAN's own gap and band edges above, and the energy by which the perfect crystal traps a carrier, which therefore compares only roughly with the energies here.", "At the level (0/−1) the hole is localised on a single Ir (one with 6 O neighbours). Its energy is taken from the orbital that it empties, in the distorted cell with that orbital filled, since r²SCAN would spread it out, and moves with the valence-band top from r²SCAN to HSE06. It isn't known whether the defect can turn positive, since no starting structure put a second hole into the first one's distortion.", "At a charge of −1, it has 2 P at 1.56 Å, where O had 2 P at 1.59 Å. At a charge of 0 the defect has the localised hole. 70% of its orbital is on one Ir, with 12% on one O nearby. The Ir's 6 bonds to O, of 2.05 to 2.09 Å, shorten by between 0.01 and 0.09 Å.", "At a charge of 0 the defect can capture an electron from the conduction-band bottom, which frees 2.59 eV. The atoms then move, by 1.4 amu^½ Å in mass-weighted distance, and give 0.65 eV to phonons, so the emission peaks at 1.94 eV. Of that relaxation, 0.24 eV is the correction for the cell's size, mostly for the ions' polarisation beyond it. The motion and its forces are only those within the cell. By the forces that set off that motion, the phonons' mean energy is 115 meV, and so the Huang–Rhys factor is 5.7. That makes the band 0.65 eV wide at half its height in the cold, and 0.65 eV at 300 K. The two states' parabolas cross 1.4 eV up, which is the classical barrier to capture without light. Any error in HSE06's gap passes into these energies. Stiff modes rule the phonons' mean energy, so the Huang–Rhys factor is a lower bound. The electron is taken from its band's edge, though by this method it first traps itself in this crystal, by 1.13 eV, which would lower the zero-phonon line by as much. In our tests in GaN, this method's emission peaks were 0.15 to 0.9 eV too low.", "By this method a hole also traps itself in the perfect crystal, by 0.55 eV, so no more than the rest of its depth binds it to the defect.", "N₂ and O₂ are taken as no richer than at 1000 K and 1 bar, and all else is at 0 K. With the Fermi level less than 0.32 eV below the conduction-band bottom its energy is below zero, so it would form until it had pushed the Fermi level back."]}, "run_times": {"this_property": ["Our DFT code, r²SCAN single point, 6 runs: from 19 s (26 atoms, 30 k-points) to 3.0 min (104 atoms, 1 k-point, spin-polarised) on 4 vCPUs, summing to 8.1 min.", "Our DFT code, HSE06 single point with band energies (26 atoms, 30 k-points, bands at 6 k-points): 3.2 min on 16 vCPUs (AMD EPYC).", "Our DFT code, r²SCAN single point with band energies (26 atoms, 64 k-points, bands at 4 k-points): 11 s on 16 vCPUs (AMD EPYC).", "Our DFT code, r²SCAN single point with band energies (26 atoms, 64 k-points, bands at 14 k-points): 36 s on 4 vCPUs (Intel Xeon).", "Our DFT code, r²SCAN DFPT Γ-point phonons, permittivity and Born charges with their ground state (26 atoms, 48 k-points, further k-points of its own for the field's response): 98 s on 16 vCPUs (AMD EPYC).", "pydefect, finite-size charge corrections, 20 runs: 2 to 5 s each on 4 vCPUs, summing to 59 s.", "Its runs, timed or not, include those on the perfect crystal, and any on an element, but not those behind its hull of competing phases."]}}